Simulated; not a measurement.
{"material": "ZrO2 with Er on 6.25% of the cation sites and compensating vacancies on 1.56% of the O sites, as a (111) film at 0% biaxial strain", "series": ["ZrO2 with 2 X on cation sites and 1 anion vacancy, in a cell of 32 formula units, as a (111) film at 0% strain: the element X changes", "Fluorite oxides with 2 Er on cation sites and 1 anion vacancy, in a cell of 32 formula units, as a (111) film at 0% strain: the host changes", "ZrO2 with 2 Er on cation sites and 1 anion vacancy, in a cell of 32 formula units, as a (111) film: the strain changes"], "method": "Plane-wave PAW DFT in our DFT code, with static nuclei, in a neutral periodic cell of 32 formula units, Zr30Er2O63. Structures were searched with the learned potential PET-MAD, which also proposed the steps, and relaxed on r²SCAN+rVV10's forces at the k-point (¼, ¼, ¼). Values in r²SCAN, PBEsol and LDA are each relaxed again in that functional, on its own lattice, and HSE06's are single points on the r²SCAN+rVV10 structures. Energies, gaps and charges are taken on four k-points that include Γ, after a search for lower electronic states, which also tries spin in the main method, and in the others if the gap is narrow. A gap is between the last filled and the first empty level there, a defect's included. The smooth cutoff is centred at 570 eV, or 510 eV in HSE06. The film is a bulk cell with no surfaces, whose plane is held at this strain from the same composition's stress-free polar phase (positive is tensile). It can stretch and shear out of that plane. The polar phase's long axis is a, its polar and spacer layers alternate along b, and its polar axis is c. Space groups are those of the pure oxides. Each phase was tested for a plateau by relaxing its atoms further, towards 0.001 eV/Å, and then its cell if they moved, and any fall of over 0.5 meV per formula unit was kept. The cations are in one fixed quasi-random arrangement. The 4f shell of Er is held in the core. Coordinations are Hoppe's effective ones, with their weighted bond lengths. PET-MAD tried each compensating vacancy or guest anion on each site in turn, separately in each stress-free phase. The search for the tetragonal phase leans against forms in which Hf and Zr lose their eighth bond, and of two searches for a sevenfold phase, one that keeps it whole is preferred to one that half collapses. Each rival phase is clamped to the same plane, in the lowest of the orientations that fit it best. The polar phase has the film's named orientation, and is listed again in its own lowest one, which is the fair match for its rivals. Lattices are in the first one's axes. The orientations that are tried follow the pure phase's shape and symmetry, so with dopants or vacancies an untried one can lie lower. Only a second search, over more orientations, found the monoclinic phase. The first search's cell relaxed to a structure nearer to the tetragonal phase, and ended 63.4 meV per formula unit lower in r²SCAN+rVV10. The other methods keep the main one's orientations, which needn't be their lowest, as the functionals differ in how far they favour a denser one. A phase that wasn't found may last in an orientation that fits less well. Two cells' levels are lined up by the mean electrostatic potential at their O atoms. There is no vibrational, surface or interface energy.", "known_errors": ["The checks against measurements give mean differences, for r²SCAN+rVV10 unless another method is named. Our marks were set beforehand. A value's is in brackets, and changes between compositions or stresses have to be within 50% of their size, with 80% going the right way.", "The polar phase's lattice constants, against measured ones of HfO2 with Ce, Y or Zr and of ZrO2: 0.6% off on 16 values (mark 1%). This met our marks.", "The HSE06 gap, against a film of Hf0.5Zr0.5O2: 6% too high on 1 value (mark 10%). This met our marks.", "The tetragonal phase's energy over the monoclinic's at 0 K, against the heats of that change in hot HfO2 and ZrO2: 28% too high on 2 values (mark 30%); the change is 98% off. This missed our marks.", "Whether the dopants with which one lab found a high remanent polarisation (Y, La, Sr, Ba, Nd, Sm and Er) favour polar over monoclinic HfO2, at 6.25%, more than those with a low one (Al, Ga, In, Mg, Co and Ni): 42 of 42 pairs go the right way. This met our marks. The order within either group wasn't tested.", "Which way HfO2's phases move with more Y, Sr, Ba, Mg or Ce, against experiment: 5 of 6 go the right way. This met our marks. The wrong one is Mg's.", "Other dopants weren't checked, nor the effects of vacancies or strain.", "VASP's r²SCAN+rVV10 differs by 6% on 23 energies (of 36 meV per formula unit on average).", "In undoped crystals, on 33 energies (of 47 meV per formula unit on average), the differences from the RPA are 6% for r²SCAN+rVV10, 33% for r²SCAN, 13% for PBEsol, 35% for LDA and 50% for HSE06.", "A doped cell's stress-free phases are searched twice, the second time harder. So a lower form may remain.", "Another quasi-random arrangement of the dopants changed 84 energies between phases by 24% on average, and 28 meV per formula unit at most."], "energy_over_the_polar_phase_meV_per_formula_unit": {"monoclinic (P2₁/c)": {"r²SCAN+rVV10": 68.2, "r²SCAN": 67.9, "PBEsol": 61.6, "LDA": 67.0, "HSE06": 73.7, "methods_agree_on_the_sign": "yes"}, "antipolar orthorhombic (Pbca)": {"r²SCAN+rVV10": -9.2, "r²SCAN": -5.6, "PBEsol": -6.9, "LDA": -8.7, "HSE06": -3.0, "methods_agree_on_the_sign": "yes"}, "tetragonal (P4₂/nmc)": {"r²SCAN+rVV10": 0.0, "r²SCAN": 6.1, "PBEsol": 0.8, "LDA": -17.6, "HSE06": 7.0, "methods_agree_on_the_sign": "no"}, "best-oriented polar": {"r²SCAN+rVV10": 0.0, "r²SCAN": 0.0, "PBEsol": 0.0, "LDA": 0.0, "HSE06": 0.0, "methods_agree_on_the_sign": "too close to tell"}}, "lowest_of_these": {"r²SCAN+rVV10": "antipolar", "r²SCAN": "antipolar", "PBEsol": "antipolar", "LDA": "tetragonal", "HSE06": "antipolar"}, "changes": {"from": "ZrO2 with Er on 6.25% of the cation sites and compensating vacancies on 1.56% of the O sites, stress-free", "the monoclinic (P2₁/c) phase's energy over that of the polar phase in the film's named orientation, in meV per formula unit": {"r²SCAN+rVV10": 94.9, "r²SCAN": 111.4, "PBEsol": 106.4, "LDA": 97.5, "HSE06": 131.2, "methods_agree_on_the_sign": "yes"}, "the antipolar orthorhombic (Pbca) phase's energy over that of the polar phase in the film's named orientation, in meV per formula unit": {"r²SCAN+rVV10": 0.0, "r²SCAN": 0.1, "PBEsol": 0.0, "LDA": 0.0, "HSE06": 0.0, "methods_agree_on_the_sign": "too close to tell"}, "the tetragonal (P4₂/nmc) phase's energy over that of the polar phase in the film's named orientation, in meV per formula unit": {"r²SCAN+rVV10": 2.3, "r²SCAN": 1.6, "PBEsol": 2.4, "LDA": 4.2, "HSE06": 2.1, "methods_agree_on_the_sign": "too close to tell"}, "the polar phase's gap, in eV": {"r²SCAN+rVV10": 0.0, "r²SCAN": 0.0, "PBEsol": 0.0, "LDA": 0.0, "HSE06": 0.0, "methods_agree_on_the_sign": "too close to tell"}, "the polar phase's last filled and first empty levels, in eV": {"HSE06": [0.0, 0.0]}}, "phases": {"polar orthorhombic (Pca2₁)": {"search": "PET-MAD relaxed 17 starts, of which 17 kept this phase, and r²SCAN+rVV10 refined 1.", "r²SCAN+rVV10": {"a_b_c_A": [5.274, 5.076, 5.116], "volume_per_cation_site_A3": 34.24, "by_element": {"Er": {"coordination": 6.4, "bond_A": 2.251, "bader_charge_e": 2.2}, "Zr": {"coordination": 6.6, "bond_A": 2.144, "bader_charge_e": 2.69}, "O": {"coordination": 3.4, "bond_A": 2.147, "bader_charge_e": -1.35}}, "mean_anion_shifts_from_fluorite_A": {"tetragonal_along_a": 0.344, "polar_along_c": 0.269, "antipolar_along_c": 0.262}, "mean_stress_in_the_plane_GPa": 0.1, "rms_shift_from_the_pure_phase_A": 0.09}, "r²SCAN": {"a_b_c_A": [5.29, 5.087, 5.13]}, "PBEsol": {"a_b_c_A": [5.26, 5.065, 5.104]}, "LDA": {"a_b_c_A": [5.215, 5.031, 5.064]}, "gap_eV": {"r²SCAN+rVV10": 3.72, "r²SCAN": 3.8, "PBEsol": 3.33, "LDA": 3.31, "HSE06": 4.83}, "lowest_sites_found": [{"what": "anion vacancy", "bonded_sites": ["Er", "Zr", "Zr"], "nearest_dopant_A": 2.0}]}, "monoclinic (P2₁/c)": {"search": "PET-MAD relaxed 30 starts, of which 24 kept this phase, and r²SCAN+rVV10 refined 8.", "r²SCAN+rVV10": {"a_b_c_A": [5.091, 5.297, 4.966], "angles_deg": [89.1, 93.8, 89.6], "volume_per_cation_site_A3": 33.4, "by_element": {"Er": {"coordination": 6.8, "bond_A": 2.249, "bader_charge_e": 2.2}, "Zr": {"coordination": 6.5, "bond_A": 2.126, "bader_charge_e": 2.67}, "O": {"coordination": 3.3, "bond_A": 2.127, "bader_charge_e": -1.34}}, "mean_stress_in_the_plane_GPa": -7.9}, "r²SCAN": {"a_b_c_A": [5.113, 5.309, 4.975], "angles_deg": [89.1, 93.8, 89.6]}, "PBEsol": {"a_b_c_A": [5.08, 5.29, 4.948], "angles_deg": [89.1, 93.9, 89.5]}, "LDA": {"a_b_c_A": [5.029, 5.253, 4.915], "angles_deg": [89.0, 93.9, 89.6]}, "gap_eV": {"r²SCAN+rVV10": 3.82, "r²SCAN": 3.92, "PBEsol": 3.45, "LDA": 3.37, "HSE06": 4.94}, "last_filled_and_first_empty_levels'_shifts_from_the_polar_phase_eV": {"HSE06": [-0.2, -0.09]}, "lowest_sites_found": [{"what": "anion vacancy", "bonded_sites": ["Zr", "Zr", "Zr"], "nearest_dopant_A": 3.5}]}, "antipolar orthorhombic (Pbca)": {"search": "PET-MAD relaxed 22 starts, of which 22 kept this phase, and r²SCAN+rVV10 refined 2.", "r²SCAN+rVV10": {"a_b_c_A": [5.27, 5.053, 5.114], "angles_deg": [90.2, 90.1, 90.3], "volume_per_cation_site_A3": 34.04, "by_element": {"Er": {"coordination": 6.4, "bond_A": 2.25, "bader_charge_e": 2.2}, "Zr": {"coordination": 6.7, "bond_A": 2.148, "bader_charge_e": 2.69}, "O": {"coordination": 3.4, "bond_A": 2.151, "bader_charge_e": -1.35}}, "mean_stress_in_the_plane_GPa": 0.5}, "r²SCAN": {"a_b_c_A": [5.281, 5.066, 5.129], "angles_deg": [90.2, 90.1, 90.4]}, "PBEsol": {"a_b_c_A": [5.257, 5.042, 5.102], "angles_deg": [90.2, 90.0, 90.3]}, "LDA": {"a_b_c_A": [5.216, 5.007, 5.061], "angles_deg": [90.2, 90.0, 90.3]}, "gap_eV": {"r²SCAN+rVV10": 3.83, "r²SCAN": 3.91, "PBEsol": 3.43, "LDA": 3.4, "HSE06": 4.94}, "last_filled_and_first_empty_levels'_shifts_from_the_polar_phase_eV": {"HSE06": [-0.11, 0.0]}, "lowest_sites_found": [{"what": "anion vacancy", "bonded_sites": ["Er", "Zr", "Zr"], "nearest_dopant_A": 2.0}]}, "tetragonal (P4₂/nmc)": {"search": "PET-MAD relaxed 19 starts, of which 19 kept this phase, and r²SCAN+rVV10 refined 4.", "r²SCAN+rVV10": {"a_b_c_A": [5.201, 5.093, 5.103], "angles_deg": [89.9, 91.0, 90.7], "volume_per_cation_site_A3": 33.78, "by_element": {"Er": {"coordination": 7.7, "bond_A": 2.308, "bader_charge_e": 2.23}, "Zr": {"coordination": 6.7, "bond_A": 2.156, "bader_charge_e": 2.69}, "O": {"coordination": 3.4, "bond_A": 2.164, "bader_charge_e": -1.35}}, "mean_stress_in_the_plane_GPa": 0.6, "rms_shift_from_the_pure_phase_A": 0.12, "share_of_Hf_and_Zr_with_eight_bonds_of_those_that_vacancies_allow": 0.99}, "r²SCAN": {"a_b_c_A": [5.221, 5.104, 5.114], "angles_deg": [89.9, 90.9, 90.6]}, "PBEsol": {"a_b_c_A": [5.18, 5.081, 5.091], "angles_deg": [89.9, 91.0, 90.8]}, "LDA": {"a_b_c_A": [5.123, 5.043, 5.055], "angles_deg": [89.9, 91.1, 91.0]}, "gap_eV": {"r²SCAN+rVV10": 4.53, "r²SCAN": 4.55, "PBEsol": 3.96, "LDA": 3.91, "HSE06": 5.65}, "last_filled_and_first_empty_levels'_shifts_from_the_polar_phase_eV": {"HSE06": [-0.14, 0.68]}, "lowest_sites_found": [{"what": "anion vacancy", "bonded_sites": ["Zr", "Zr", "Zr", "Zr"], "nearest_dopant_A": 4.0}]}, "best-oriented polar": {"search": "PET-MAD relaxed 21 starts, of which 21 kept this phase, and r²SCAN+rVV10 refined 2.", "r²SCAN+rVV10": {"a_b_c_A": [5.274, 5.076, 5.116], "volume_per_cation_site_A3": 34.24, "by_element": {"Er": {"coordination": 6.4, "bond_A": 2.251, "bader_charge_e": 2.2}, "Zr": {"coordination": 6.6, "bond_A": 2.144, "bader_charge_e": 2.69}, "O": {"coordination": 3.4, "bond_A": 2.147, "bader_charge_e": -1.35}}, "mean_stress_in_the_plane_GPa": 0.1}, "r²SCAN": {"a_b_c_A": [5.29, 5.087, 5.13]}, "PBEsol": {"a_b_c_A": [5.26, 5.065, 5.104]}, "LDA": {"a_b_c_A": [5.215, 5.031, 5.064]}, "gap_eV": {"r²SCAN+rVV10": 3.72, "r²SCAN": 3.8, "PBEsol": 3.33, "LDA": 3.31, "HSE06": 4.83}, "last_filled_and_first_empty_levels'_shifts_from_the_polar_phase_eV": {"HSE06": [0.0, 0.0]}}, "non-polar orthorhombic (Pbcn)": {"not_found": "It wasn't found without stress, so it wasn't tried as a film."}}, "r²SCAN+rVV10_structure_of_the_polar_phase": {"cell_A": [[10.549, 0.002, 0.012], [-0.009, 10.152, 0.012], [-0.009, 0.002, 10.231]], "fractional_positions": {"Er": "0.0124 0.0052 0.0026; 0.2334 0.5157 0.2587", "Zr": "0.0150 0.0090 0.4981; 0.9835 0.2439 0.2495; 0.9824 0.2417 0.7501; 0.0157 0.5084 0.0003; 0.0141 0.5087 0.5028; 0.9848 0.7422 0.2491; 0.9836 0.7402 0.7503; 0.2353 0.0121 0.2526; 0.2325 0.0053 0.7458; 0.2588 0.2321 0.9826; 0.2638 0.2410 0.5016; 0.2343 0.5083 0.7495; 0.2646 0.7421 0.9984; 0.2651 0.7451 0.5027; 0.5152 0.0078 0.0031; 0.5160 0.0055 0.5034; 0.5023 0.2371 0.2594; 0.4864 0.2416 0.7513; 0.5134 0.5097 0.9963; 0.5123 0.5119 0.4963; 0.4846 0.7439 0.2485; 0.4850 0.7413 0.7503; 0.7403 0.0066 0.2500; 0.7349 0.0077 0.7520; 0.7649 0.2429 0.0001; 0.7670 0.2420 0.5017; 0.7330 0.5111 0.2490; 0.7330 0.5083 0.7477; 0.7667 0.7389 0.9960; 0.7657 0.7426 0.5000", "O": "0.1426 0.1502 0.1269; 0.1161 0.1477 0.3749; 0.1327 0.1431 0.6229; 0.1201 0.1468 0.8676; 0.0723 0.4031 0.1743; 0.1760 0.4073 0.4426; 0.0643 0.4110 0.6854; 0.1865 0.4101 0.9344; 0.1282 0.6538 0.1229; 0.1138 0.6476 0.3792; 0.1352 0.6433 0.6263; 0.1154 0.6394 0.8739; 0.0701 0.9128 0.1967; 0.1873 0.9158 0.4349; 0.0664 0.9074 0.6766; 0.1871 0.9039 0.9204; 0.3855 0.1398 0.1265; 0.3705 0.1102 0.3760; 0.3859 0.1086 0.6253; 0.3665 0.1000 0.8738; 0.4156 0.3556 0.4027; 0.3168 0.3393 0.6793; 0.4271 0.3422 0.9288; 0.3855 0.6085 0.1241; 0.3703 0.6193 0.3811; 0.3837 0.6053 0.6269; 0.3654 0.6076 0.8743; 0.3219 0.8516 0.1721; 0.4330 0.8466 0.4264; 0.3203 0.8412 0.6775; 0.4372 0.8398 0.9296; 0.6390 0.1421 0.1287; 0.6201 0.1404 0.3810; 0.6360 0.1437 0.6291; 0.6119 0.1429 0.8795; 0.5546 0.4075 0.1728; 0.6720 0.4018 0.4206; 0.5650 0.4064 0.6717; 0.6784 0.4068 0.9240; 0.6333 0.6432 0.1246; 0.6153 0.6440 0.3742; 0.6325 0.6423 0.6230; 0.6167 0.6435 0.8731; 0.5670 0.9140 0.1822; 0.6839 0.9080 0.4289; 0.5672 0.9084 0.6794; 0.6818 0.9105 0.9319; 0.8814 0.1140 0.1313; 0.8664 0.1068 0.3783; 0.8848 0.1064 0.6256; 0.8598 0.1120 0.8729; 0.8141 0.3464 0.1778; 0.9281 0.3441 0.4273; 0.8169 0.3430 0.6759; 0.9336 0.3396 0.9305; 0.8825 0.6056 0.1246; 0.8632 0.6062 0.3745; 0.8827 0.6071 0.6253; 0.8642 0.5987 0.8739; 0.8199 0.8429 0.1737; 0.9324 0.8408 0.4300; 0.8152 0.8407 0.6787; 0.9282 0.8298 0.9229"}}, "run_times": ["one phase's search with PET-MAD, and its r²SCAN+rVV10 relaxations in our DFT code, 10 runs (95 atoms): 337 to 1,878 s each on 8 vCPUs (AMD EPYC).", "tighter r²SCAN+rVV10 relaxations of the phases in our DFT code, 6 runs (95 atoms): 51 to 155 s each on 8 vCPUs (AMD EPYC 9755, Intel Xeon).", "one phase's r²SCAN+rVV10 relaxations in our DFT code as a clamped film, with starts and steps from PET-MAD, 6 runs (95 atoms): 136 to 610 s each on 8 vCPUs (AMD EPYC, AMD EPYC 9755, Intel Xeon).", "r²SCAN+rVV10 single points in our DFT code, with a search for lower electronic states and Bader charges (95 atoms): 1,744 s on 8 vCPUs (Intel Xeon).", "the phases, bands and saddle relaxed again in r²SCAN, in our DFT code, with steps from PET-MAD, 2 runs (95 atoms): 168 to 2,005 s each on 8 vCPUs (AMD EPYC 9755, Intel Xeon).", "tighter r²SCAN relaxations of the phases in our DFT code, 2 runs (95 atoms): 61 to 303 s each on 8 vCPUs (AMD EPYC 9755, Intel Xeon).", "r²SCAN single points in our DFT code, with a search for lower electronic states (95 atoms): 564 s on 8 vCPUs (AMD EPYC).", "the phases, bands and saddle relaxed again in PBEsol, in our DFT code, with steps from PET-MAD, 2 runs (95 atoms): 92 to 1,283 s each on 8 vCPUs (AMD EPYC, AMD EPYC 9755).", "tighter PBEsol relaxations of the phases in our DFT code, 2 runs (95 atoms): 45 to 158 s each on 8 vCPUs (AMD EPYC, AMD EPYC 9755).", "PBEsol single points in our DFT code, with a search for lower electronic states (95 atoms): 343 s on 8 vCPUs (AMD EPYC).", "the phases, bands and saddle relaxed again in LDA, in our DFT code, with steps from PET-MAD, 2 runs (95 atoms): 86 to 1,304 s each on 8 vCPUs (AMD EPYC, AMD EPYC 9755).", "tighter LDA relaxations of the phases in our DFT code, 2 runs (95 atoms): 55 to 106 s each on 8 vCPUs (AMD EPYC, AMD EPYC 9755).", "LDA single points in our DFT code, with a search for lower electronic states (95 atoms): 369 s on 8 vCPUs (AMD EPYC).", "HSE06 single points in our DFT code, with a search for lower electronic states, 2 runs (95 atoms): 56 to 63 s each on one H100."]}